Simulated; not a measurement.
{"formula": "SnSb", "space_group": "I4mm", "property": "Mössbauer parameters", "of": {"nucleus": "121Sb"}, "method": {"name": "r²SCAN+rVV10", "program": "dft", "known_error": "In our tests its isomer shifts missed 16 measured ones by 0.5 mm/s on average, and its quadrupole couplings missed 83 measured ones of various elements, three of them Sb's, by 10% in the median."}, "notes": ["The parameters are for atoms at rest. Velocities are for the γ ray of 37.13 keV. The coupling is eQVzz, for the ground level's tabulated quadrupole moment Q of −543 mb (Stone, IAEA, INDC(NDS)-0833, 2021).", "The isomer shift is against InSb, from the density at the nucleus by a straight line that is fitted to the measured shifts of 16 sites. In our tests that line put InSb itself at +0.47 mm/s, and not at zero. How well it ranks similar crystals hasn't been tested.", "Spin–orbit coupling is left out, which can move the gradients at and beside Sn and Sb. In our tests it moved some heavy elements' by next to nothing, and Bi's in Bi₂Se₃ by over half."], "values": {"sites": {"Sb": {"isomer_shift_mm_per_s": -1.15, "quadrupole_coupling_mm_per_s": 3.86, "Vzz_1e21_V_per_m2": -8.81, "asymmetry": 0, "Vzz_axis": "along c (towards a neighbouring Sn)"}}}, "structure": {"cell": {"a": 4.216, "c": 6.707}, "sites": [["Sn", "2a", 0, 0, 0], ["Sb", "2a", 0, 0, 0.4291]], "relaxed_in": "r²SCAN+rVV10", "starting_structure": "a guess, made by putting other elements into another crystal's structure, and relaxing or resizing it with learned potentials"}, "ground_state": {"method": "r²SCAN+rVV10", "program": "dft", "energy_above_hull_meV_per_atom": 0, "magnetic_order": "none"}, "notes_on_the_results": {"notes": ["By Löwdin's projections, Sb's valence shell holds 1.65 s and 3.34 p electrons, of which the p orbital along the axis of Vzz holds 1.17 electrons, and the two across it 1.09 each on average. These counts move charge from anions to cations, so they compare only between sites with like neighbours, and to about 0.03 electron. In our tests an imbalance of under 0.2 electron followed the gradient poorly. In a few test crystals an s electron was worth about −19 mm/s of shift, and a p electron +1."]}, "run_times": {"this_property": ["r²SCAN+rVV10 single point with electric field gradients (2 atoms, 18,000 k-points): 12 s on 16 vCPUs (AMD EPYC).", "r²SCAN+rVV10 single point with electric field gradients (2 atoms, 19×19×19 k-mesh): 19 s on 4 vCPUs (AMD EPYC).", "r²SCAN+rVV10 single point (2 atoms, 3,888 k-points): 18 s on 4 vCPUs (AMD EPYC).", "Together these used 5.7 vCPU-minutes."]}}